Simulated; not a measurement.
{"formula": "CaSiO3", "space_group": "C2/c", "property": "point defect", "of": {"defect": "C on O's site", "site": ["O", "8f", 0.1096, 0.3327, 0.1237]}, "method": {"name": "r²SCAN supercell at one k-point, searched from several starting structures in PBEsol, corrected for its size, and set against HSE06's band edges", "program": "VASP 6.6.1, with our DFT code for the band edges and the permittivity, and pydefect 0.10.1 for the correction", "known_error": "Twenty-four acceptors' levels were 0.26 eV from measured ones on average, and mostly too deep; formation energies were 0.5 eV off for Schottky and Frenkel pairs, nearly all in halides, and a like calculation of neutral oxygen vacancies was 0.8 eV off."}, "notes": ["The remaining notes are on the crystal's structure and ground state.", "A real form can lie above another if it is made at high pressure or temperature. DFT can also misrank two forms, as r²SCAN puts rutile above anatase, and hcp Co above bcc.", "The gap in r²SCAN is typically 20 to 30% too narrow, by our tests."], "caution": "Some of these results are doubtful; see the notes after them.", "values": {"stable_charges": null, "transition_levels": null, "formation_energy_with_fermi_level_at_valence_band_top_eV": null, "formation_energy_with_fermi_level_in_mid_gap_eV": null}, "structure": {"cell": {"a": 6.826, "b": 11.846, "c": 19.59, "beta": 90.65}, "sites": [["Ca", "4a", 0, 0, 0], ["Ca", "4e", 0, 0.0045, 0.25], ["Ca", "4e", 0, 0.3288, 0.25], ["Ca", "4e", 0, 0.6578, 0.25], ["Ca", "8f", 0.0111, 0.3355, 0.5004], ["Si", "8f", 0.0933, 0.1703, 0.6279], ["Si", "8f", 0.2016, 0.2027, 0.1222], ["Si", "8f", 0.2066, 0.4615, 0.1249], ["O", "8f", 0.0517, 0.0574, 0.8739], ["O", "8f", 0.0561, 0.2815, 0.8748], ["O", "8f", 0.1096, 0.3327, 0.1237], ["O", "8f", 0.1452, 0.1491, 0.1936], ["O", "8f", 0.1523, 0.1546, 0.0479], ["O", "8f", 0.1547, 0.4876, 0.6974], ["O", "8f", 0.1581, 0.4849, 0.5524], ["O", "8f", 0.1911, 0.1721, 0.7022], ["O", "8f", 0.2009, 0.1703, 0.5565]], "relaxed_in": "r²SCAN", "starting_structure": "a measured one from the Crystallography Open Database"}, "ground_state": {"method": "r²SCAN", "program": "our DFT code", "energy_above_hull_meV_per_atom": 17, "magnetic_order": "none"}, "notes_on_the_results": {"notes": ["Charges from +4 to −2 were calculated, in a supercell of 180 atoms whose images lie 11.8 Å apart. There, at one mean-value k-point, away from Γ, VASP relaxed 24 defect structures with PBEsol, and then, with r²SCAN, the best at each charge that the defect held. A relaxation stops, often at its first step in the second functional, once it is predicted to gain under 4 meV more in the first or 8 meV in the second, and that gain is counted. One that runs out of steps may have up to 50 meV left. The size correction (after Kumagai and Oba) uses a static permittivity of 7.6 to 10.1 by axis. Of three sites it is on the one that is lowest at a charge of −2, by 1.55 and 1.75 eV in PBEsol. Its other charges were started only there, and on another site its levels may differ. Of the nine sites that O has, only three were calculated.", "The band edges are HSE06's, by our DFT code, 6.5 eV apart. Aligned by the mean electrostatic potential, HSE06's valence-band top lies 0.79 eV below r²SCAN's, and its conduction-band bottom 0.30 eV above r²SCAN's, whose gap is 5.45 eV with the supercell's settings. Unless it is said below, a deep level stays put while those edges move, so its depth changes by that edge's shift.", "The defect's levels aren't settled, since at a charge of +4 a run didn't finish or didn't settle.", "The study goes on without counting those runs of the defect, so none of the numbers below is settled. As the Fermi level rises through the gap, the defect's charge goes from +4 to +3, then +2, then +1, then 0, then −1, then −2. (+4/+3) lies 0.61 eV above the valence-band top and 5.93 eV below the conduction-band bottom. (+3/+2) lies 0.83 eV above the valence-band top and 5.71 eV below the conduction-band bottom. (+2/+1) lies 1.66 eV above the valence-band top and 4.88 eV below the conduction-band bottom. (+1/0) lies 3.10 eV above the valence-band top and 3.44 eV below the conduction-band bottom. (0/−1) lies 3.82 eV above the valence-band top and 2.72 eV below the conduction-band bottom. (−1/−2) lies 4.59 eV above the valence-band top and 1.95 eV below the conduction-band bottom.", "At a charge of −2, it has 2 Si at 1.73 Å and 2 Ca at 2.40 Å, where O had 2 Si at 1.66 Å and 1 Ca at 2.56 Å. At a charge of −1, with one unpaired electron and 64% of the atoms' spin on one C, it has 2 Si at 1.78 Å and 2 Ca at 2.44 to 2.59 Å, where O had 2 Si at 1.66 Å and 2 Ca at 2.56 to 2.59 Å. At a charge of 0, it has 1 O at 1.56 Å and 2 Si at 1.83 Å, where O had 2 Si at 1.66 Å, and lies 0.5 Å off the site, and one O atom has moved 1.2 Å towards the defect's site. At a charge of +1, with one unpaired electron and 61% of the atoms' spin on one C, it has 1 O at 1.45 Å, where O had 2 Si at 1.66 Å (of which 2 Si are now 1.88 Å away), and lies 0.5 Å off the site, and one O atom has moved 1.2 Å towards the defect's site. At a charge of +2, it has 2 O at 1.44 to 1.55 Å and 1 Si at 1.84 Å, where O had 2 Si at 1.66 Å (of which 1 Si is now 1.92 Å away), and lies 0.6 Å off the site, and 2 O atoms have moved 1.1 Å towards the defect's site.", "Formation energy, not settled: 4.03 eV with the Fermi level in mid-gap (−2.17 eV at the valence-band top and −0.64 eV at the conduction-band bottom), under the conditions of growth that favour the defect most, with chemical potentials, counted from the elements at 0 K, of 0.00 eV for C and −4.31 eV for O, in equilibrium with elemental C, solid Ca₃Si₂O₇ from the Materials Project and solid SiC from the Materials Project. Where the energy is below zero, the defect would form until it had moved the Fermi level.", "At a charge of +1 the defect can capture an electron from the conduction-band bottom, which frees 3.44 eV. Its luminescence isn't settled, since its levels aren't, so these numbers are only for information. The atoms then move, by 2.2 amu^½ Å in mass-weighted distance, and give 1.33 eV to phonons, so the emission peaks at 2.11 eV. Of that relaxation, 0.36 eV is the correction for the cell's size, mostly for the ions' polarisation beyond it. The motion and its forces are only those within the cell. By the forces that set off that motion, the phonons' mean energy is 90 meV, and so the Huang–Rhys factor is 15. That makes the band 0.81 eV wide at half its height in the cold, and 0.84 eV at 300 K. The two states' parabolas cross 0.84 eV up, which is the classical barrier to capture without light. Any error in HSE06's gap passes into these energies.", "At a charge of +4 at least one starting structure didn't settle, or rearranged the whole cell, and is left out.", "No charge more positive than +4 was calculated, though it may reach one, so a level may be missing, and the formation energy too high. Only the nearest neighbours are listed, so longer bonds may be left out.", "The remaining notes are on the crystal's structure and ground state.", "The crystal lies 17 meV per atom above another structure of this formula, a measured one (COD 9005777) in space group P-1."]}, "run_times": {"this_property": ["Our DFT code, r²SCAN single point (60 atoms, 12 k-points): 9 s on 16 vCPUs (AMD EPYC).", "Our DFT code, HSE06 single point (60 atoms, 9 k-points): 1.7 min on 32 vCPUs (AMD EPYC).", "Our DFT code, r²SCAN single point with band energies (60 atoms, 30 k-points, bands at 4 k-points): 29 s on 16 vCPUs (AMD EPYC).", "Our DFT code, r²SCAN DFPT Γ-point phonons, permittivity and Born charges with their ground state (60 atoms, 12 k-points, further k-points of its own for the field's response): 4.5 min on 16 vCPUs (AMD EPYC).", "pydefect, finite-size charge corrections, 27 runs: 2 to 4 s each on 4 vCPUs (AMD EPYC), summing to 81 s.", "Its runs, timed or not, include those on the perfect crystal, and any on an element, but not those behind its hull of competing phases."]}}